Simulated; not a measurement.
{"formula": "CdBeS2", "space_group": "Pna2_1", "property": "point defect", "of": {"defect": "Ce on Cd's site"}, "method": {"name": "r²SCAN supercell at one k-point, searched from several starting structures in PBEsol, corrected for its size, and set against HSE06's band edges", "program": "VASP 6.6.1, with our DFT code for the band edges and the permittivity, and pydefect 0.10.1 for the correction", "known_error": "Levels of a 4f shell weren't checked against measurement, but in r²SCAN Eu's lay 1.1 and 2.9 eV nearer the valence band, in two crystals, than an empirical model of spectra puts them; formation energies were 0.5 eV off for Schottky and Frenkel pairs, nearly all in halides, and a like calculation of neutral oxygen vacancies was 0.8 eV off."}, "notes": ["Charges from +2 to −4 were calculated, in a supercell of 64 atoms whose images lie 11.8 Å apart. There, at one mean-value k-point, away from Γ, VASP relaxed 36 defect structures with PBEsol, and then, with r²SCAN, the best at each charge that the defect held. A relaxation stops, often at its first step in the second functional, once it is predicted to gain under 4 meV more in the first or 8 meV in the second, and that gain is counted. One that runs out of steps may have up to 50 meV left. The size correction (after Kumagai and Oba) uses a static permittivity of 8.5 to 9.1 by axis.", "Each charge's spin was chosen at a k-point that splits degenerate levels, and in PBEsol unless another came close there, so a higher one may be the true one. Only the nearest neighbours are listed, so longer bonds may be left out.", "The remaining notes are on the crystal's structure and ground state.", "The gap in r²SCAN is typically 20 to 30% too narrow, by our tests."], "caution": "Some of these results are doubtful; see the notes after them.", "structure": {"cell": {"a": 6.443, "b": 7.657, "c": 6.196}, "sites": [["Cd", "4a", 0.0892, 0.1223, 0], ["Be", "4a", 0.0707, 0.6257, 0.0008], ["S", "4a", 0.0502, 0.596, 0.6592], ["S", "4a", 0.1111, 0.1543, 0.5927]], "relaxed_in": "r²SCAN", "starting_structure": "a calculated one from the Alexandria database"}, "values": {"stable_charges": null, "transition_levels": null, "formation_energy_with_fermi_level_at_valence_band_top_eV": null, "formation_energy_with_fermi_level_in_mid_gap_eV": null}, "ground_state": {"method": "r²SCAN", "program": "our DFT code", "energy_above_hull_meV_per_atom": 31, "magnetic_order": "none"}, "notes_on_the_results": {"notes": ["The band edges are HSE06's, by our DFT code, 3.6 eV apart. Aligned by the mean electrostatic potential, HSE06's valence-band top lies 0.41 eV below r²SCAN's, and its conduction-band bottom 0.13 eV above r²SCAN's, whose gap is 3.05 eV with the supercell's settings. Unless it is said below, a deep level stays put while those edges move, so its depth changes by that edge's shift.", "The defect's levels aren't settled, since at a charge of −2 and −3 a run didn't finish or didn't settle.", "The study goes on without counting those runs of the defect, so none of the numbers below is settled. As the Fermi level rises through the gap, the defect's charge goes from +2 to +1, then 0, then −1. (+2/+1) lies 0.34 eV above the valence-band top and 3.26 eV below the conduction-band bottom. (+1/0) lies 3.14 eV above the valence-band top and 0.45 eV below the conduction-band bottom. (0/−1) lies 3.39 eV above the valence-band top and 0.21 eV below the conduction-band bottom.", "At a charge of +2, it has 5 S at 2.61 to 2.97 Å, where Cd had 4 S at 2.54 Å, and lies 0.4 Å off the site. At a charge of +1, with one unpaired electron and 98% of the atoms' spin on one Ce, it has 5 S at 2.70 to 3.17 Å, where Cd had 4 S at 2.54 Å, and lies 0.3 Å off the site. At a charge of 0, with two unpaired electrons and 84% of the atoms' spin on one Ce, it has 5 S at 2.70 to 3.28 Å, where Cd had 4 S at 2.54 Å, and lies 0.4 Å off the site. At a charge of −1, with one unpaired electron and 95% of the atoms' spin on one Ce, it has 5 S at 2.73 to 2.83 Å and 1 Be at 3.33 Å, where Cd had 4 S at 2.54 Å, and lies 0.3 Å off the site, and one S atom has moved 1.1 Å towards the defect's site.", "Formation energy, not settled: 1.28 eV with the Fermi level in mid-gap (−0.86 eV at the valence-band top and 2.42 eV at the conduction-band bottom), under the conditions of growth that favour the defect most, with chemical potentials, counted from the elements at 0 K, of −3.63 eV for Ce and 0.00 eV for Cd, in equilibrium with elemental Cd, solid CdS from the Materials Project and solid Ce₂S₃ from the Materials Project. Where the energy is below zero, the defect would form until it had moved the Fermi level. These energies put the crystal 31 meV per atom above its competing phases of other formulas, so it is taken as level with them, which narrows the chemical potentials' range or fixes them.", "At a charge of 0 the defect can capture a hole from the valence-band top, which frees 3.14 eV. Its luminescence isn't settled, since its levels aren't, so these numbers are only for information. The atoms then move, by 5.7 amu^½ Å in mass-weighted distance, and give 0.55 eV to phonons, so the emission peaks at 2.60 eV. Of that relaxation, 0.14 eV is the correction for the cell's size, mostly for the ions' polarisation beyond it. The motion and its forces are only those within the cell. By the forces that set off that motion, the phonons' mean energy is 30 meV, and so the Huang–Rhys factor is 18. That makes the band 0.30 eV wide at half its height in the cold, and 0.42 eV at 300 K. The two states' parabolas cross 3.1 eV up, which is the classical barrier to capture without light. Any error in HSE06's gap passes into these energies.", "At a charge of −2 and −3 at least one starting structure didn't settle, or rearranged the whole cell, and is left out. Where Ce has a partly filled d or f shell, its levels are less sure, since r²SCAN misplaces such a shell. Spin–orbit coupling is left out, though it is strong in the f shell of Ce."]}, "run_times": {"this_property": ["Our DFT code, r²SCAN single point (16 atoms, 36 k-points): 12 s on 4 vCPUs (AMD EPYC).", "Our DFT code, HSE06 single point (16 atoms, 3×3×3 k-mesh): 41 s on 16 vCPUs (AMD EPYC).", "Our DFT code, r²SCAN single point with band energies (16 atoms, 64 k-points, bands at 4 k-points): 17 s on 4 vCPUs (AMD EPYC).", "Our DFT code, r²SCAN DFPT Γ-point phonons, permittivity and Born charges with their ground state (16 atoms, 36 k-points, further k-points of its own for the field's response): 2.8 min on 4 vCPUs (Intel Xeon 6975P-C).", "pydefect, finite-size charge corrections, 37 runs: 2 to 3 s each on 4 vCPUs, summing to 80 s.", "Its runs, timed or not, include those on the perfect crystal, and any on an element, but not those behind its hull of competing phases."]}}